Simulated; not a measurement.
{"formula": "Sb2S3", "space_group": "Pnma", "property": "the elastic constants, and the bulk, shear and Young's moduli", "method": {"name": "small strains, starting from the crystal as relaxed in r²SCAN+rVV10", "program": "our DFT code", "run_in": "r²SCAN+rVV10", "as_run": ["Our DFT code strained the relaxed crystal, in r²SCAN+rVV10."], "by_quantity": ["bulk modulus: r²SCAN+rVV10, Hill's mean"], "in_general": "The cell is strained slightly along each independent direction, its atoms are relaxed, and the elastic constants are read from the stresses, in the ground state's own method and magnetic order. The moduli are Hill's means for a dense polycrystal at 0 K. They say how a perfect crystal gives at first, and nothing of when it yields or breaks. Our DFT code, VASP or ABINIT gives the forces and stresses, and our own scripts fit the constants to them. Outside our DFT code they also relax the atoms, and they correct VASP's stress for its cutoff.", "caveats": ["The moduli of chains, molecules or separate atoms can depend strongly on how dispersion forces are treated. In our tests on seven such crystals, rVV10 multiplied r²SCAN's bulk modulus by 1.0 to 2.1, most in a noble gas and least in those with hydrogen bonds."]}, "notes": ["Our DFT code strained the relaxed crystal, in r²SCAN+rVV10.", "The moduli of chains, molecules or separate atoms can depend strongly on how dispersion forces are treated. In our tests on seven such crystals, rVV10 multiplied r²SCAN's bulk modulus by 1.0 to 2.1, most in a noble gas and least in those with hydrogen bonds."], "structure": {"cell": {"a": 11.479, "b": 3.842, "c": 11.214}, "sites": [["Sb", "4c", 0.0289, 0.25, 0.1732], ["Sb", "4c", 0.3526, 0.25, 0.965], ["S", "4c", 0.0496, 0.25, 0.6223], ["S", "4c", 0.2046, 0.25, 0.3091], ["S", "4c", 0.376, 0.25, 0.5608]], "relaxed_in": "r²SCAN+rVV10", "starting_structure": "a measured one from the Crystallography Open Database"}, "values": {"bulk_modulus_in_GPa": 29, "shear_modulus_in_GPa": 17, "Young's_modulus_in_GPa": 42}, "notes_on_the_results": {"notes": ["Elastic constants in GPa (atoms relaxed under strains of about 1%, x along a and y in the plane of a and b): C₁₁ = 33.2, C₁₂ = 16.7, C₁₃ = 12.9, C₂₂ = 98.4, C₂₃ = 26.2, C₃₃ = 45.6, C₄₄ = 31.8, C₅₅ = 13.5, C₆₆ = 9.0.", "A polycrystal, by Hill's mean: bulk modulus 28.6 GPa, shear modulus 16.8 GPa, Young's modulus 42.2 GPa, Poisson's ratio 0.25."]}, "run_times": {"this_calculation": ["Our DFT code, r²SCAN+rVV10 relaxation in a fixed cell for the elastic constants, 7 runs (20 atoms, 40 k-points): from 40 s (4 steps) to 3.5 min (7 steps) on 16 vCPUs (Intel Xeon), summing to 13 min."]}}